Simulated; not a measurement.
{"formula": "Au2AgIn", "space_group": "Fm-3m", "property": "band gap", "method": {"name": "HSE06, without phonons or spin–orbit coupling", "program": "dft", "known_error": "In our tests HSE06 closed several narrow gaps, of up to 0.3 eV, and an optical one of 0.75 eV. A zero can also be false where the real crystal has a lower symmetry."}, "structure": {"cell": {"a": 6.659}, "sites": [["Au", "8c", 0.25, 0.25, 0.25], ["Ag", "4a", 0, 0, 0], ["In", "4b", 0.5, 0.5, 0.5]], "relaxed_in": "r²SCAN", "starting_structure": "a calculated one from the Alexandria database"}, "values": {"band_gap_eV": 0.0, "band_gap_with_spin_orbit_eV": null}, "ground_state": {"method": "r²SCAN", "program": "dft", "energy_above_hull_meV_per_atom": 36, "band_gap_eV": 0.0, "band_gap_with_spin_orbit_eV": 0.0, "magnetic_order": "none"}, "notes_on_the_results": {"notes": ["HSE06 with spin–orbit coupling wasn't run, since so plain a metal would have no gap with it either.", "The remaining notes are on the crystal's structure and ground state.", "Another structure of this formula, one from Alexandria in space group Pmmn, lies 12 meV per atom below the crystal."]}, "run_times": {"this_property": ["HSE06 single point with band energies (4 atoms, 6×6×6 k-mesh, bands at 3 k-points): 11 s on 16 vCPUs (Intel Xeon)."]}}